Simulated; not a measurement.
{"formula": "KLiIn2Br8", "space_group": "I-4m2", "property": "electric field gradients and quadrupole couplings", "method": {"name": "r²SCAN+rVV10", "program": "dft", "known_error": "In our tests on 74 crystals, 83 quadrupole couplings of various elements lay typically 10% from the measured ones, and within 25% four times in five, though small ones can be far off."}, "notes": ["The gradients are for atoms at rest. Vzz is the tensor's principal value of largest size. A coupling is the size of eQVzz/h, for the isotope's tabulated quadrupole moment Q (Stone, IAEA, INDC(NDS)-0833, 2021). A site's number counts its element's sites in the structure's order.", "Spin–orbit coupling is left out, which can move the gradients at and beside In. In our tests it moved some heavy elements' by next to nothing, and Bi's in Bi₂Se₃ by over half.", "The remaining notes are on the crystal's structure and ground state.", "The gap of a halide in r²SCAN+rVV10 is typically 25 to 35% too narrow, by our tests."], "caution": "The crystal's structure or ground state is in some doubt; see the notes after the results.", "values": {"sites": {"K": {"Vzz_1e21_V_per_m2": 0.29, "asymmetry": 0.0, "isotope": "39K", "quadrupole_coupling_size_MHz": 0.42, "highest_NQR_line_MHz": 0.21}, "Li": {"Vzz_1e21_V_per_m2": -0.028, "asymmetry": 0.0, "isotope": "7Li", "quadrupole_coupling_size_MHz": 0.027, "highest_NQR_line_MHz": 0.014}, "In1": {"Vzz_1e21_V_per_m2": -1.33, "asymmetry": 0.0, "isotope": "115In", "quadrupole_coupling_size_MHz": 24.8, "highest_NQR_line_MHz": 4.14}, "In2": {"Vzz_1e21_V_per_m2": -6.04, "asymmetry": 0.0, "isotope": "115In", "quadrupole_coupling_size_MHz": 113, "highest_NQR_line_MHz": 18.8}, "Br1": {"Vzz_1e21_V_per_m2": 38.0, "asymmetry": 0.14, "Vzz_axis": "towards a neighbouring In", "isotope": "79Br", "quadrupole_coupling_size_MHz": 283, "highest_NQR_line_MHz": 142}, "Br2": {"Vzz_1e21_V_per_m2": 35.1, "asymmetry": 0.2, "Vzz_axis": "towards a neighbouring In", "isotope": "79Br", "quadrupole_coupling_size_MHz": 262, "highest_NQR_line_MHz": 132}}}, "structure": {"cell": {"a": 10.038, "c": 8.626}, "sites": [["K", "2a", 0, 0, 0], ["Li", "2c", 0, 0.5, 0.25], ["In", "2b", 0, 0, 0.5], ["In", "2d", 0, 0.5, 0.75], ["Br", "8i", 0.1991, 0, 0.6779], ["Br", "8i", 0.3136, 0, 0.0564]], "relaxed_in": "r²SCAN+rVV10", "starting_structure": "a calculated one from the Alexandria database"}, "ground_state": {"method": "r²SCAN+rVV10", "program": "dft", "energy_above_hull_meV_per_atom": 112, "magnetic_order": "none"}, "notes_on_the_results": {"notes": ["By Löwdin's projections, Br1's p orbital along the axis of Vzz holds 1.60 electrons, and the two across it 1.93 each on average; Br2's p orbital along the axis of Vzz holds 1.60 electrons, and the two across it 1.92 each on average. These counts move charge from anions to cations, so they compare only between sites with like neighbours, and to about 0.03 electron. In our tests such counts followed large changes of a gradient, but not always those of about 10%.", "The remaining notes are on the crystal's structure and ground state.", "The crystal's relaxation moved far from the starting structure.", "The crystal's strongest bonds, judged by their lengths, formed chains before its relaxation, and now form a three-dimensional network."]}, "run_times": {"this_property": ["r²SCAN+rVV10 single point with electric field gradients (12 atoms, 5×5×5 k-mesh): 13 s on 4 vCPUs (AMD EPYC).", "r²SCAN+rVV10 single point (12 atoms, 5×5×5 k-mesh): 16 s on 4 vCPUs (AMD EPYC).", "Together these used 1.9 vCPU-minutes."]}}